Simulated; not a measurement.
{"title": "Selective deposition: a molecule's loss from a full layer of SiMe₂Cl₂ [dichlorodimethylsilane] on amorphous Al₂O₃ with 7.2 OH per nm², by heat", "notation": "A star marks what is bound to the surface. Where an atom or a bond is called the face's, it may be the layer's.", "scope": "Only a few sorts of loss were searched, and “the by-product” is whatever leaves the layer. The molecule's going back as it came isn't among them. A step that takes a proton of the face's was tried only for a molecule with one nearby. No other isomer of what leaves was searched.", "series": [{"series": "Selective deposition: a molecule's loss from a layer of SiMe₂Cl₂ [dichlorodimethylsilane] on each surface, by heat", "what_changes": "the surface"}, {"series": "Selective deposition: a molecule's loss from a layer of each inhibitor on amorphous Al₂O₃ with 7.2 OH per nm², by heat", "what_changes": "the inhibitor"}], "method": {"slab": "The slab was cut from a glass that the learned potential PET-MAD-S 1.6 quenched from the melt, and that r²SCAN+rVV10 relaxed to zero stress. Its lower part is held, and carries three split water molecules. That potential placed the water, and annealed the slab, and r²SCAN+rVV10 then chose among several forms. It carries a layer of SiC₂H₆Cl from SiMe₂Cl₂, held by Si–O bonds, in place of some of the face's H (SiMe₂Cl₂ + H* → SiC₂H₆Cl* + HCl), with 4 in the cell, or 3.6 per nm². Learned potentials proposed that packing, and it's full by our own criterion. For each sort of loss up to three molecules were tried, from the half that the potential finds better held (or the nearest pairs, for a disulfide), and the easiest is given. A weaker one may go sooner, and the last ones later. For this record DFT relaxed all but the 52 held atoms of the slab's 147 (Al₃₆Si₄C₈H₃₄O₆₁Cl₄), in a periodic cell of 10.36 by 10.70 Å at 90° (1.11 nm²) that is 30 Å high.", "dft": "Plane-wave PAW DFT, with a cutoff of 540 eV (around which the plane waves fade out), the Γ point alone, Gaussian smearing of 0.01 eV and a dipole correction. Each gas is one molecule in a box, at the same cutoff. Structures were converged on r²SCAN+rVV10's own forces, to 0.03 eV/Å unless a doubt says otherwise, by our optimiser, in which a learned potential only chooses the next point. Each energy is then a single point with a search for lower electronic states, magnetic ones included. The values in HSE06-D3(BJ), optB88-vdW, rev-vdW-DF2 and ωB97M-V are such single points on r²SCAN+rVV10's structures, and not those methods' own minima or saddles.", "search_for_reactions": "The sorts of reaction were chosen by rule, from the molecule's groups and the face's sites. Each was searched with the potential PET-MAD (PET-MAD-S 1.6, learned from r²SCAN without spin), with D3(BJ) added, from many conformers at a few sites of each kind, by climbing from half-made bonds and by driving them. DFT followed the likeliest paths of the likeliest sorts, going by their tops and by how firmly their products are held. A product is its own path's, and a lower one may lie at another site. A saddle has a negative curvature in DFT, and was followed down on both sides. No barrier was searched for between the layer and a path's own start. A lower path, or another reaction altogether, may exist.", "warnings": "The optimiser's points go through the program's interface for dynamics, which can warn of a trajectory's energy whenever the search jumps to an unrelated structure. A real change of electronic state at a given structure shows against its single point, and is then listed as a doubt.", "states": "All of these are r²SCAN+rVV10's, unless a key names another method. An atom's number is its place in the cell, and a bonded neighbour is any atom within about 1.3 times the sum of the covalent radii, which at a saddle can be a mere contact. Energies count from the surface before the step, with any arriving gas far away. An imaginary wavenumber is from DFT's curvature along a direction that the optimiser's model gave, so its size is a lower limit. A slab's gap and edges are those of the whole thin slab at its k-points, surface states and underside included, so they aren't the material's own. Where a molecule has no bound empty level, its LUMO is a state of its box. The dipole is the whole cell's, and is positive where its positive end is on top. Lists of vibrations hold the other atoms still, and so can give a smaller imaginary one. Positions are those of the molecule and the atoms that hold it, with the vacuum along +z."}, "known_errors": ["This method's transition states missed our check against measurements: r²SCAN+rVV10 put 18 of 19, mostly of small molecules on silicon and metals, lower against the gas than experiments do, and was off by 0.38 eV on average (76% of their mean size, or 3.7 decades in a rate at 250 °C), and rev-vdW-DF2 by 0.30 eV (59%). A second check judged r²SCAN+rVV10's mean errors by pass marks that we fixed beforehand. Its measurements are mostly of small molecules, and its desorptions mostly of weakly bound ones, near 200 K. The 55 free-energy barriers to desorption from metals were 22% off, mostly too high, which passes, but is no better than guessing one value for all (rev-vdW-DF2 was 30% off, mostly too low, and misses). Without Au and Ag r²SCAN+rVV10's error is 32%, which would miss. The 31 on bare oxides and graphite were 18% off, which passes (rev-vdW-DF2 was 29% off, and misses). The 20 prefactors of desorption were 1.5 decades off, mostly too high, which only just passes, but is no better than guessing one value for all. The 16 free-energy barriers to a first reaction on metals were 26% off, mostly too low, which misses (rev-vdW-DF2 was 26% off, mostly too low, and misses). The 14 free-energy barriers to a layer's decomposition on metals were 51% off, mostly too high, which misses, and is no better than guessing one value for all (rev-vdW-DF2 was 50% off, and misses). The worst was four times too high, in a perfect layer that left its fragments no free site, and 3 more layers gave no value. The 10 chances that a precursor reacts at a collision were 4.2 decades off, too high in 8, which misses, and is no better than guessing one value for all (rev-vdW-DF2 was 4.0 decades off, too high in 8, and misses). About half of those references are our estimates from the dose that saturates a face, whereas the calculation is for its best site. The 12 chances that H₂ or CH₄ reacts at a collision with a metal were 1.6 decades off, too high in 12, which passes (rev-vdW-DF2 was 1.0 decades off, too high in 10, and passes). The 43 full layers' densities were 27% off, which misses. On metals the outcome was right for 42 of 43 molecules that react on heating, and 18 of 27 that leave whole, which misses. Another 5 of its slowest cases hadn't ended. No rate was checked for a precursor of Mo, Ru or Hf, on a native oxide, or for any precursor on a layer.", "Outside the rates, energies are electronic ones, extrapolated to no smearing, with no zero-point, thermal or entropy terms and no spin–orbit coupling. They hold for this slab and coverage, and the slab's size wasn't varied for this case.", "The layer is one small, perfect patch, and its neighbours' rearranging adds noise to every energy. A molecule beside a gap, a step or an earlier loss may go much sooner. One that has made further bonds to the face or to its neighbours, which this layer leaves out, may go much later.", "These are calculated steps on ideal slabs, and no forecast of whether or where a film grows, even where the methods agree. A rule that we built on such steps called 22 of 50 published cases of selective deposition rightly (44%), where always saying “no selectivity” gets 25.", "The Al₂O₃ slab isn't in its lowest form. The values here count from the slab as it was prepared, unless they say otherwise."], "doubts": ["This is one patch of 1.1 nm² of one glass, whose sites differ from each other and from other patches'.", "Some of these results are doubtful; see the notes after them."], "reactions": [{"sort": "leaving with a proton of the face's", "equation": "C₂H₆ClOSi* + H* → C₂H₇ClOSi", "reacting_bonds": {"where_the_path's_search_began": "with the proton of an OH bonded to two Al, for the first molecule that was tried", "bonds_to_form": ["H107–O106"], "bonds_to_break": ["O85–H107"], "bonds_free_to_break_or_stay": ["O106–Al73"]}, "outcome": "One saddle was found on the path.", "values": [{"quantity": "energy of the highest saddle, from the surface before it", "eV": {"r²SCAN+rVV10": 0.69, "HSE06-D3(BJ)": 0.71, "optB88-vdW": 0.62, "rev-vdW-DF2": 0.59, "ωB97M-V": 0.76}, "agreement": "The slab's 5 methods with dispersion agree on the sign, and span 0.17 eV, or 25% of r²SCAN+rVV10's value."}, {"quantity": "reaction energy with all the products on the surface, from the surface before it", "eV": {"r²SCAN+rVV10": 0.63, "HSE06-D3(BJ)": 0.64, "optB88-vdW": 0.51, "rev-vdW-DF2": 0.51, "ωB97M-V": 0.62}, "agreement": "The slab's 5 methods with dispersion agree on the sign, and span 0.13 eV, or 21% of r²SCAN+rVV10's value."}, {"quantity": "reaction energy with the by-product in the gas, from the surface before it", "eV": {"r²SCAN+rVV10": 1.41, "HSE06-D3(BJ)": 1.51, "optB88-vdW": 1.38, "rev-vdW-DF2": 1.12, "ωB97M-V": 1.51}, "agreement": "The slab's 5 methods with dispersion agree on the sign, and span 0.39 eV, or 28% of r²SCAN+rVV10's value."}, {"quantity": "desorption energy of the by-product, which includes the surface's relaxation afterwards, with no barrier searched for", "eV": {"r²SCAN+rVV10": 0.78, "HSE06-D3(BJ)": 0.87, "optB88-vdW": 0.87, "rev-vdW-DF2": 0.61, "ωB97M-V": 0.89}, "agreement": "The slab's 5 methods with dispersion agree on the sign, and span 0.28 eV, or 36% of r²SCAN+rVV10's value."}], "states": [{"state": "the path's start", "is": "a minimum", "energy_eV": 0.0, "lengths_Å": {"H107–O106": 2.16, "O85–H107": 0.97, "O106–Al73": 1.79}}, {"state": "the saddle", "is": "a saddle", "energy_eV": 0.69, "lengths_Å": {"H107–O106": 1.14, "O85–H107": 1.3, "O106–Al73": 2.01}, "angles_deg": {"O85–H107–O106": 140, "Al73–O106–H107": 71}, "imaginary_wavenumber_per_cm": 569, "bonded_neighbours_Å": {"Al73": "O85 1.83, O82 1.85, O57 1.85, O76 1.88, O106 2.01, H107 1.96", "O85": "Al83 1.77, Al73 1.83", "O106": "H107 1.14, Si108 1.65, Al73 2.01", "H107": "O106 1.14, Al73 1.96"}, "bader_charges_e": {"Al73": 2.59, "O85": -1.61, "O106": -1.58, "H107": 0.63}, "gap_eV": {"r²SCAN+rVV10": 4.59, "HSE06-D3(BJ)": 5.63}, "dipole_e_Å": -0.1, "other_bonds_since_the_reactants": "O74–Al83 parted"}, {"state": "the path's end", "is": "a minimum", "energy_eV": 0.63, "lengths_Å": {"H107–O106": 1.0, "O85–H107": 1.69, "O106–Al73": 2.31}, "bonded_neighbours_Å": {"Al73": "O85 1.76, O57 1.83, O82 1.84, O76 1.87, O106 2.31", "O85": "Al83 1.75, Al73 1.76", "O106": "H107 1.00, Si108 1.66, Al73 2.31", "H107": "O106 1.00"}, "bader_charges_e": {"Al73": 2.59, "O85": -1.67, "O106": -1.52, "H107": 0.64}, "gap_eV": {"r²SCAN+rVV10": 4.53, "HSE06-D3(BJ)": 5.57}, "dipole_e_Å": -0.07, "other_bonds_since_the_reactants": "O74–Al83 parted"}, {"state": "the surface after the step", "is": "a minimum", "bonded_neighbours_Å": {"Al73": "O85 1.71, O57 1.79, O82 1.83, O76 1.86", "O85": "Al73 1.71, Al83 1.75"}, "bader_charges_e": {"Al73": 2.58, "O85": -1.69}, "gap_eV": {"r²SCAN+rVV10": 4.47, "HSE06-D3(BJ)": 5.51}, "band_edges_from_the_vacuum_eV": {"r²SCAN+rVV10": {"highest_filled": -6.61, "lowest_empty": -2.14}, "HSE06-D3(BJ)": {"highest_filled": -7.41, "lowest_empty": -1.9}}, "dipole_e_Å": -0.22, "other_bonds_since_the_reactants": "O74–Al83 parted"}, {"state": "the leaving gas", "is": "a molecule of SiC₂H₇OCl", "lengths_Å": {"H107–O106": 0.96}, "bonded_neighbours_Å": {"O106": "H107 0.96, Si108 1.64", "H107": "O106 0.96"}, "bader_charges_e": {"O106": -1.43, "H107": 0.6}, "homo_lumo_gap_eV": {"r²SCAN+rVV10": 7.02, "HSE06-D3(BJ)": 7.35}}], "vibrations_at_its_top": {"method": "r²SCAN+rVV10, harmonic, with imaginary wavenumbers written as negative", "moving_atoms": "C2H7AlClO2Si", "zero_point_energy_less_the_reactants_eV": -0.11, "wavenumbers_per_cm": [3141, 3114, 3112, 3103, 3028, 3014, 1837, 1451, 1449, 1441, 1435, 1273, 1269, 1141, 959, 880, 856, 814, 774, 754, 725, 707, 663, 519, 479, 412, 400, 369, 318, 287, 251, 238, 229, 219, 212, 177, 133, 118, 89, 81, 46, -531]}, "positions_Å": {"the saddle": "O57 2.73 8.52 13.03; Al73 2.80 8.33 14.86; O76 3.51 6.59 14.89; O82 1.02 8.01 15.24; Al83 5.04 10.80 14.29; O85 3.71 9.90 15.05; O106 3.03 8.64 16.84; H107 3.48 9.52 16.27; Si108 3.86 8.26 18.21; C109 2.84 7.93 19.71; H110 2.29 6.99 19.64; H111 3.54 7.86 20.56; H112 2.14 8.73 19.92; C113 5.09 6.93 17.89; H114 4.59 6.07 17.43; H115 5.54 6.59 18.82; H116 5.88 7.28 17.22; Cl117 4.88 10.02 18.62", "the surface after the step": "O57 2.76 8.55 12.91; Al73 2.85 8.36 14.69; O76 3.53 6.64 14.88; O82 1.14 8.03 15.26; Al83 4.98 10.75 14.39; O85 3.73 9.76 15.11"}}], "rates": {"about": "Rates are by transition-state theory, from each named method's energies on r²SCAN+rVV10's structures, with a value for each temperature. The spread is the range of the methods' logarithms. rev-vdW-DF2 and optB88-vdW are close kin, so their agreement shows little. Gases are ideal, with their translation, rigid rotation, symmetry number and spin. Calculated vibrations are r²SCAN+rVV10's harmonic ones, of the whole molecule and of the surface's light atoms that it engages. A small imaginary one counts as real, and any under 50 cm⁻¹ is raised to that. Every site is taken to cover 0.2 nm², to match the calculated one, to ignore its neighbours and to trap each molecule that strikes it while it's empty. Desorption follows from that by detailed balance. “At once” marks a constant over kT/h, about 10¹³ s⁻¹, where this theory fails and no spread is given. A reaction's rate is how fast an unreacted site is converted for good, if that were its only reaction. A layer's group that leaves as a molecule counts as lost only once it's in the gas. Tunnelling, other conformers and a weakly bound molecule's free gliding are left out, so the spread isn't the whole error. These are single steps on an ideal face, and not rates of growth.", "celsius": [150, 250, 350, 450], "reactions": [{"equation": "C₂H₆ClOSi* + H* → C₂H₇ClOSi", "vibrations": "calculated", "over_its_transition_state": {"log10_prefactor_per_second_at_250_C": 12.8, "arrhenius_activation_energy_eV_at_250_C": {"r²SCAN+rVV10": 0.59, "rev-vdW-DF2": 0.49, "optB88-vdW": 0.52, "HSE06-D3(BJ)": 0.61, "ωB97M-V": 0.66}, "log10_rate_constant_per_second": {"r²SCAN+rVV10": [5.8, 7.1, 8.1, 8.7], "rev-vdW-DF2": [6.9, 8.0, 8.8, 9.4], "optB88-vdW": [6.6, 7.8, 8.6, 9.2], "HSE06-D3(BJ)": [5.5, 6.9, 7.8, 8.5], "ωB97M-V": [5.0, 6.5, 7.5, 8.2], "spread": [1.9, 1.5, 1.3, 1.2]}}, "log10_reverse_rate_constant_per_second": {"r²SCAN+rVV10": [12.6, 12.6, 12.6, 12.5], "rev-vdW-DF2": [12.3, 12.3, 12.3, 12.3], "optB88-vdW": [12.0, 12.1, 12.2, 12.2], "HSE06-D3(BJ)": [12.5, 12.5, 12.5, 12.5], "ωB97M-V": [11.8, 11.9, 12.0, 12.0], "spread": [0.8, 0.7, 0.6, 0.5]}, "desorption_of_its_by_product": {"log10_prefactor_per_second_at_250_C": 18.7, "arrhenius_activation_energy_eV_at_250_C": {"r²SCAN+rVV10": 0.68, "optB88-vdW": 0.78, "HSE06-D3(BJ)": 0.77, "ωB97M-V": 0.79}, "log10_rate_constant_per_second": {"r²SCAN+rVV10": [10.5, 12.1, "at once", "at once"], "rev-vdW-DF2": [12.6, "at once", "at once", "at once"], "optB88-vdW": [9.4, 11.2, 12.4, "at once"], "HSE06-D3(BJ)": [9.4, 11.2, 12.4, "at once"], "ωB97M-V": [9.2, 11.1, 12.3, 13.1], "spread": [3.4, null, null, null]}}, "log10_rate_per_site_per_second": {"r²SCAN+rVV10": [3.7, 6.5, 7.9, 8.7], "rev-vdW-DF2": [6.7, 8.0, 8.8, 9.4], "optB88-vdW": [4.0, 6.8, 8.4, 9.2], "HSE06-D3(BJ)": [2.4, 5.6, 7.5, 8.5], "ωB97M-V": [2.5, 5.6, 7.3, 8.2], "spread": [4.3, 2.4, 1.5, 1.2]}}]}, "notes_on_the_results": {"doubts": ["The layer is crowded, in that its weakest molecule gains 0.9 eV less than a lone one in r²SCAN+rVV10. Any one molecule's loss can relieve that, so a fast loss may only thin the layer."]}, "run_times": ["r²SCAN+rVV10 relaxation, with the learned potential PET-MAD choosing the steps, 2 runs (135 to 147 atoms): 67 to 151 s each on 16 vCPUs (AMD EPYC).", "r²SCAN+rVV10 single point, with a search for lower electronic states, 6 runs (135 to 147 atoms): 42 to 141 s each on 16 vCPUs (AMD EPYC, Intel Xeon).", "search for the step's paths with the learned potential PET-MAD and D3(BJ) (147 atoms): 2,264 s on 32 vCPUs (AMD EPYC).", "r²SCAN+rVV10 search for saddles and their ends in the DFT code, with the learned potential PET-MAD choosing the steps (147 atoms): 404 s on 16 vCPUs (AMD EPYC).", "r²SCAN+rVV10 relaxation of a molecule in the DFT code, with the learned potential PET-MAD choosing the steps (12 atoms): 43 s on 8 vCPUs (AMD EPYC).", "r²SCAN+rVV10 single point of a molecule in the DFT code, with a search for lower electronic states (12 atoms): 45 s on 8 vCPUs (AMD EPYC).", "rev-vdW-DF2 single point of a molecule in the DFT code, with a search for lower electronic states (12 atoms): 79 s on 8 vCPUs (Intel Xeon).", "optB88-vdW single point of a molecule in the DFT code, with a search for lower electronic states (12 atoms): 83 s on 8 vCPUs (Intel Xeon).", "HSE06-D3(BJ) single point of a molecule in the DFT code, with a search for lower electronic states (12 atoms): 104 s on 8 vCPUs (Intel Xeon).", "ωB97M-V single point of a molecule in the DFT code, with a search for lower electronic states (12 atoms): 215 s on 8 vCPUs (Intel Xeon).", "rev-vdW-DF2 single point, with a search for lower electronic states (147 atoms): 120 s on 16 vCPUs (Intel Xeon).", "optB88-vdW single point, with a search for lower electronic states (147 atoms): 107 s on 16 vCPUs (Intel Xeon).", "HSE06-D3(BJ) single point, with a search for lower electronic states (147 atoms): 231 s on 16 vCPUs (AMD EPYC).", "ωB97M-V single point, with a search for lower electronic states (147 atoms): 441 s on 16 vCPUs (AMD EPYC).", "rev-vdW-DF2 single points on 3 structures in the DFT code, with a search for lower electronic states (147 atoms): 114 s on 16 vCPUs (AMD EPYC).", "optB88-vdW single points on 3 structures in the DFT code, with a search for lower electronic states (147 atoms): 157 s on 16 vCPUs (AMD EPYC).", "HSE06-D3(BJ) single points on 3 structures in the DFT code, with a search for lower electronic states (147 atoms): 522 s on 16 vCPUs (AMD EPYC).", "ωB97M-V single points on 3 structures in the DFT code, with a search for lower electronic states (147 atoms): 4,144 s on 16 vCPUs (Intel Xeon).", "r²SCAN+rVV10 force constants by finite differences in the DFT code, 5 runs (135 to 147 atoms): 138 to 2,463 s each on 16 vCPUs (Intel Xeon).", "r²SCAN+rVV10 force constants by finite differences in the DFT code (12 atoms): 562 s on 8 vCPUs (Intel Xeon)."]}